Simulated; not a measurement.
{"formula": "Li2Mg(SeO3)2", "space_group": "P-3", "property": "band gap", "method": {"name": "HSE06, without phonons or spin–orbit coupling, but for the values that name the coupling", "program": "dft", "known_error": "In our tests on crystals other than halides to which it gave 4 to 6 eV, HSE06 missed 14 measured band gaps by 0.4 eV on average, nearly always too narrow, and 28 edges of absorption by as much, either way."}, "notes": ["HSE06's band edges were sought on its k-mesh, at points where the ground state's bands lie at or near their edges, and where its own levels pointed to a narrower gap. So a place that symmetry doesn't fix is usually taken from those bands, and is only rough.", "Coordinates of k are in the reciprocal axes of the conventional cell."], "values": {"band_gap_eV": 5.36, "gap_type": "indirect", "valence_top_at": "A", "conduction_bottom_at": "near k = (0.33, 0.33, 0.25)", "least_direct_gap_eV": 5.77, "least_direct_gap_at": "near k = (0.27, 0.27, 0.27)", "band_gap_with_spin_orbit_eV": 5.36}, "structure": {"cell": {"a": 5.081, "c": 6.224}, "sites": [["Li", "2d", "1/3", "2/3", 0.1297], ["Mg", "1a", 0, 0, 0], ["Se", "2d", "1/3", "2/3", 0.6847], ["O", "6g", 0.047, 0.3589, 0.8089]], "relaxed_in": "r²SCAN+rVV10", "starting_structure": "a calculated one from the Alexandria database"}, "ground_state": {"method": "r²SCAN+rVV10", "program": "dft", "energy_above_hull_meV_per_atom": 30, "band_gap_eV": 4.33, "magnetic_order": "none"}, "notes_on_the_results": {"notes": ["Spin–orbit coupling doesn't change the gap in r²SCAN on this structure, and so is taken not to change HSE06's."]}, "run_times": {"this_property": ["HSE06 single point with band energies (11 atoms, 36 k-points, bands at 4 k-points): 9 s on 16 vCPUs (Intel Xeon).", "r²SCAN single point, 2 runs (11 atoms): 5 s (81 k-points) and 7 s (288 k-points) on 4 vCPUs (Intel Xeon).", "r²SCAN single point with band energies, 3 runs (11 atoms, 81 k-points): from 5 s (bands at 14 k-points) to 8 s (bands at 33 k-points) on 4 vCPUs (Intel Xeon), summing to 21 s.", "r²SCAN+SOC single point with band energies (11 atoms, 81 k-points, with a search for the band edges over many further k-points): 6 s on 16 vCPUs (Intel Xeon).", "Together these used 6.2 vCPU-minutes.", "Of these, the runs added for a study of the band edges with spin–orbit coupling (methods run: r²SCAN, r²SCAN+SOC) used 3.8 vCPU-minutes.", "A calculation may also rest on runs that weren't added for it."]}}